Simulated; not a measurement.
{"formula": "Lu", "space_group": "R-3m", "property": "orbital make-up of the electronic states", "method": {"name": "r²SCAN, with Löwdin's projections of the states", "program": "our DFT code", "known_error": "In our tests on 61 crystals, our DFT code and VASP agreed within 0.05 eV on a centre and 1 point on a share nine times in ten, but another choice of orbitals often changes a share by 10 to 60% of itself, and typically moves a centre by 0.1 eV, or by 0.3 for an early metal's d and 0.7 for a metal's p."}, "notes": ["Our DFT code projects the states on free atoms' orbitals, made orthogonal by Löwdin's method, and our own script averages over energy, so counts and shares are approximate.", "A shell's centre is the mean energy of the middle 80% of its filled states, over all its element's atoms, and its marks are the means around their 10% and 90% points. Its count includes its share of the bonds, so a formally empty shell has one too.", "Energies are from the Fermi level, and states are counted down to −12 eV, or −17 for Lu 5d. A shell may have gaps between its marks, so its centre is a mean and needn't be a level. Weight in a distant band can pull a mark far out, and the centre too.", "Densities of states are of both spins, and are converged to about 5%, except beside narrow peaks and in dips. Those at the Fermi level are averaged over about 0.1 eV, so beside a steep edge they take in its tail.", "The rest of the states lies in shells that aren't named, such as most elements' outer s, or in no orbital, as between the atoms. Most metals' empty p shells aren't projected on, so their neighbours' counts and shares take in part of that weight.", "The d shell of Lu is wide enough to take in part of the neighbours' states, so its weight in the filled states and at the Fermi level can be too high.", "r²SCAN puts Lu's filled 4f levels too high, so their centre is too shallow.", "These states are calculated without spin–orbit coupling, which would split Lu 4f.", "The remaining notes are on the crystal's structure and ground state.", "A real form can lie above another if it is made at high pressure or temperature. DFT can also misrank two forms, as r²SCAN puts rutile above anatase, and hcp Co above bcc.", "r²SCAN can give a metal moments that are too large, or that the real one lacks, and can choose the wrong order."], "values": {"filled_shells": {"Lu 5d": {"electrons_per_atom": 2.1, "centre_eV": -1.23, "lower_mark_eV": -2.9, "upper_mark_eV": -0.3}, "Lu 4f": {"electrons_per_atom": 14.0, "centre_eV": -5.03, "lower_mark_eV": -5.1, "upper_mark_eV": -5.0}}, "states_at_the_fermi_level_per_eV_per_atom": 0.69, "mean_states_per_eV_per_atom_in_ranges_from_the_fermi_level": {"−1.5 to 0 eV": 0.98, "−0.3 to 0 eV": 0.82, "0 to 0.3 eV": 0.76, "0 to 1.5 eV": 1.27}, "shares_at_the_fermi_level_percent": {"Lu 5d": 87, "the rest": 13}, "states_at_the_fermi_level_per_eV_per_atom_of_its_element": {"Lu 5d": 0.6, "Lu 4f": 0.002}}, "structure": {"cell": {"a": 3.466, "c": 25.128}, "sites": [["Lu", "3a", 0, 0, 0], ["Lu", "6c", 0, 0, 0.2221]], "relaxed_in": "r²SCAN", "starting_structure": "a calculated one from the Materials Project"}, "ground_state": {"method": "r²SCAN", "program": "our DFT code", "energy_above_hull_meV_per_atom": 14, "magnetic_order": "antiferromagnetic"}, "notes_on_the_results": {"notes": ["Within 1.5 eV of the Fermi level the density of states, per eV and atom and averaged over about 0.1 eV, is highest (1.76) at +0.35 eV. Within 1.5 eV of the Fermi level it is lowest (0.65) at −1.20 eV.", "The remaining notes are on the crystal's structure and ground state.", "Another structure of this formula, a measured one (COD 1538083) in space group P6_3/mmc, lies 14 meV per atom below the crystal."]}, "run_times": {"this_property": ["Our DFT code, r²SCAN single point with density of states (3 atoms, 12×12×12 k-mesh, 22×22×22 k-mesh for the density of states, spin-polarised): 1.9 min on 16 vCPUs (AMD EPYC)."]}}